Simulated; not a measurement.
{"formula": "Rb2Hg3Cl8", "space_group": "C2/m", "property": "electric field gradients and quadrupole couplings", "method": {"name": "r²SCAN+rVV10", "program": "dft", "known_error": "These runs use's own PAW data, which differ from the ground state's."}, "notes": ["The gradients are for atoms at rest. Vzz is the tensor's principal value of largest size. A coupling is the size of eQVzz/h, for the isotope's tabulated quadrupole moment Q (Stone, IAEA, INDC(NDS)-0833, 2021). A site's number counts its element's sites in the structure's order.", "Spin–orbit coupling is left out, which can move the gradients at and beside Hg. In our tests it moved some heavy elements' by next to nothing, and Bi's in Bi₂Se₃ by over half.", "The remaining notes are on the crystal's structure and ground state.", "The gap of a halide in r²SCAN+rVV10 is typically 25 to 35% too narrow, by our tests."], "caution": "The crystal's structure or ground state is in some doubt; see the notes after the results.", "structure": {"cell": {"a": 14.869, "b": 10.241, "c": 5.539, "beta": 106.45}, "sites": [["Rb", "4i", 0.2665, 0, 0.9914], ["Hg", "2a", 0, 0, 0], ["Hg", "4h", 0, 0.304, 0.5], ["Cl", "4i", 0.1157, 0, 0.387], ["Cl", "4i", 0.3934, 0, 0.596], ["Cl", "8j", 0.1069, 0.2357, 0.8928]], "relaxed_in": "r²SCAN+rVV10", "starting_structure": "a calculated one from the Open Quantum Materials Database"}, "values": {"sites": {"Rb": {"Vzz_1e21_V_per_m2": 0.82, "asymmetry": 0.45, "isotope": "87Rb", "quadrupole_coupling_size_MHz": 2.64, "highest_NQR_line_MHz": 1.36}, "Hg1": {"Vzz_1e21_V_per_m2": -50.4, "asymmetry": 0.27, "Vzz_axis": "towards a neighbouring Cl", "isotope": "201Hg", "quadrupole_coupling_size_MHz": 472, "highest_NQR_line_MHz": 239}, "Hg2": {"Vzz_1e21_V_per_m2": -32.0, "asymmetry": 0.57, "Vzz_axis": "at 17° to its shortest bond (to Cl)", "isotope": "201Hg", "quadrupole_coupling_size_MHz": 300, "highest_NQR_line_MHz": 158}, "Cl1": {"Vzz_1e21_V_per_m2": 22.1, "asymmetry": 0.04, "isotope": "35Cl", "quadrupole_coupling_size_MHz": 43.6, "highest_NQR_line_MHz": 21.8}, "Cl2": {"Vzz_1e21_V_per_m2": -8.3, "asymmetry": 0.56, "isotope": "35Cl", "quadrupole_coupling_size_MHz": 16.4, "highest_NQR_line_MHz": 8.62}, "Cl3": {"Vzz_1e21_V_per_m2": 17.6, "asymmetry": 0.28, "isotope": "35Cl", "quadrupole_coupling_size_MHz": 34.8, "highest_NQR_line_MHz": 17.6}}}, "ground_state": {"method": "r²SCAN+rVV10", "program": "dft", "energy_above_hull_meV_per_atom": 43, "magnetic_order": "none"}, "notes_on_the_results": {"notes": ["We haven't compared a gradient at Hg1 and Hg2 with measurement, so the known error doesn't cover it.", "The remaining notes are on the crystal's structure and ground state.", "The crystal's relaxation moved far from the starting structure."]}, "run_times": {"this_property": ["r²SCAN+rVV10 single point with electric field gradients (13 atoms, 96 k-points): 17 s on 4 vCPUs (Intel Xeon)."]}}